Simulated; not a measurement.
{"formula": "K2GeSe4", "space_group": "P2_1/c", "property": "relaxed structure and formation energy", "method": {"name": "r²SCAN+rVV10", "program": "dft"}, "notes": ["A learned potential took the relaxation's first steps, and DFT finished it. No distortion of lower symmetry was looked for, except any that an order of spins or orbitals brings, so the crystal may be unstable against one.", "The hull is built from a list of measured and predicted phases of these elements, in the same method. Most of those were relaxed by a learned potential and then loosely by DFT, which in a few left the potential's cell as it was.", "A label such as K1 counts that element's sites, in the structure's order.", "The formation energy is relative to bcc K, diamond Ge and trigonal Se.", "The gap in r²SCAN+rVV10 is typically 20 to 30% too narrow, by our tests."], "caution": "Some of these results are doubtful; see the notes after them.", "values": {"formation_energy_eV_per_atom": -0.884, "energy_above_hull_meV_per_atom": 0, "cohesive_energy_eV_per_atom": 3.27, "band_gap_eV": 2.1, "gap_is_direct": false, "least_direct_gap_eV": 2.15, "density_g_per_cm3": 3.73, "volume_Å3_per_atom": 29.7, "magnetic_order": "none", "dimensions_of_bonding": 3, "is_polar": false, "nearest_neighbours_Å": {"Ge–Se": 2.27, "Se–Se": 2.36, "K–Se": 3.28}, "neighbours": {"K1": "8 Se at 3.32 to 3.88 Å and 2 Ge at 3.70 and 3.81 Å", "K2": "10 Se at 3.28 to 3.86 Å [1 more Se at 4.54 Å]", "Ge": "4 Se at 2.27 to 2.44 Å [GeSe₄, with angles of 94 to 121°]", "Se1": "1 Ge at 2.27 Å and 5 K (4 at 3.32 to 3.41 and 1 at 3.88 Å)", "Se2": "1 Ge at 2.31 Å and 5 K at 3.28 to 3.41 Å", "Se3 and Se4": "1 Se at 2.36 Å, 1 Ge at 2.43 to 2.44 Å (Se–Se–Ge 105 to 107°) and 4 K at 3.39 to 3.86 Å"}, "lowest_mixture_of_other_formulas": [{"formula": "K2GeSe3", "space_group": "P-1", "share_of_atoms": 0.857, "formation_energy_eV_per_atom": -1.009, "structure_is_from": "the Materials Project"}, {"formula": "Se", "share_of_atoms": 0.143}], "energy_above_that_mixture_meV_per_atom": -19}, "measured": ["Measured on K2GeSe4 (monoclinic): density 3.65 g/cm³ (X-ray density)."], "structure": {"cell": {"a": 11.92, "b": 8.136, "c": 8.894, "beta": 105.4}, "sites": [["K", "4e", 0.0482, 0.0709, 0.2253], ["K", "4e", 0.3488, 0.0858, 0.6864], ["Ge", "4e", 0.2566, 0.6308, 0.542], ["Se", "4e", 0.1234, 0.6687, 0.0383], ["Se", "4e", 0.1999, 0.1309, 0.9548], ["Se", "4e", 0.3584, 0.5414, 0.8032], ["Se", "4e", 0.4235, 0.7209, 0.4523]], "relaxed_in": "r²SCAN+rVV10", "before_relaxation": {"source": "a calculated one from the Materials Project", "space_group": "P2_1/c", "cell": {"a": 12.024, "b": 8.336, "c": 9.013, "beta": 106.19}, "sites": [["K", "4e", 0.0466, 0.0754, 0.2295], ["K", "4e", 0.3444, 0.0894, 0.6925], ["Ge", "4e", 0.258, 0.633, 0.5484], ["Se", "4e", 0.1254, 0.6694, 0.0367], ["Se", "4e", 0.1993, 0.1233, 0.964], ["Se", "4e", 0.3622, 0.5512, 0.8098], ["Se", "4e", 0.4223, 0.7139, 0.4544]]}}, "notes_on_the_results": {"notes": ["Learned potentials relaxed some other structures of this formula and put them higher, and DFT didn't calculate them, so one may still be lower. The nearest is in space group C2/m, and is estimated to lie about 20 meV per atom higher.", "The relaxed crystal is itself among the listed phases, one from the Materials Project, and the Materials Project or the COD lists a sample in its space group.", "No moments survive from a start with parallel spins.", "The band gap is indirect, from the zone-boundary point k = (0.5, 0, 0) to a point near k = (0.33, 0, 0.42). At their nearest, the two edges' k-points lie 0.29 Å⁻¹ apart. The least direct gap lies at a point near k = (0.29, 0.25, 0.1). Here k is in the reciprocal axes of the conventional cell."], "on_the_method": {"known_error": "On compounds with a large volume per atom in our tests, it missed measured formation enthalpies by 0.06 eV per atom and volumes by 1.7% on average. Its competing phases and elements may have used any of our builds. Put on one zero, their energies agreed within 0.13 meV per atom in nine of ten, but about one magnetic run in fifty ended in another state."}}, "run_times": {"relaxation_and_ground_state": ["r²SCAN+rVV10 single point, 2 runs (28 atoms): 17 s (12 k-points, spin-polarised) and 22 s (54 k-points) on 16 vCPUs (AMD EPYC).", "r²SCAN+rVV10 relaxation (28 atoms, 12 k-points, 9 steps): 29 s on 16 vCPUs (AMD EPYC).", "r²SCAN+rVV10 single point with band energies, 3 runs (28 atoms, 12 k-points): from 29 s (bands at 30 k-points) to 55 s (bands at 71 k-points) on 16 vCPUs (AMD EPYC), summing to 2.2 min.", "Together these used 53 vCPU-minutes."]}}